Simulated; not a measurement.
{"material": "amorphous Zr₆₇Ti₃₃", "nominal_atomic_percent": {"Ti": 33.0, "Zr": 67.0}, "how_its_cells_were_made": "The learned potential PET-MAD-S 1.6 cooled 6 melts of about 100 atoms (starting temperature 1600 to 1800 K) at 13 to 130 K/ps, with its pressure corrected to DFT's, to 45% of their starting temperature, and then to 300 K in a few ps. VASP, in r²SCAN at one k-point, without spin, then relaxed each glass's atoms and volume at 0 K. So fast a quench leaves more disorder than a real glass has, and the composition may really crystallise or unmix.", "cell": "Number 1 of 3. One cell's values scatter about the glass's.", "atoms_in_the_cell": {"Ti": 33, "Zr": 67}, "structure": {"method": "A learned potential's quench, relaxed in r²SCAN by VASP.", "cubic_cell_side_angstrom": 12.873, "positions_angstrom": {"Ti": [[3.66, 12.85, 7.8], [11.38, 11.1, 7.58], [10.26, 11.02, 12.21], [4.7, 0.39, 10.72], [10.28, 2.63, 9.89], [8.43, 1.7, 1.76], [12.75, 1.34, 10.73], [4.35, 3.75, 10.01], [0.88, 12.3, 8.36], [3.56, 8.38, 7.32], [6.77, 2.21, 3.83], [2.78, 9.76, 1.74], [8.76, 1.14, 7.77], [5.76, 2.56, 12.08], [10.64, 3.52, 1.38], [4.29, 6.29, 10.67], [0.11, 1.97, 0.78], [4.28, 2.05, 5.23], [12.73, 12.23, 0.05], [6.9, 5.12, 11.18], [8.68, 5.07, 8.65], [7.48, 9.12, 4.69], [2.48, 4.09, 4.03], [12.01, 3.77, 11.83], [3.36, 9.16, 4.34], [10.0, 5.39, 10.98], [8.66, 3.1, 12.22], [3.69, 10.77, 8.82], [7.92, 7.38, 10.12], [10.65, 1.22, 12.63], [4.92, 1.96, 8.18], [11.17, 0.15, 2.25], [8.8, 12.1, 1.08]], "Zr": [[1.64, 1.44, 3.14], [2.09, 10.95, 6.09], [4.23, 10.34, 12.04], [0.39, 8.65, 7.74], [6.05, 7.61, 12.85], [2.7, 2.12, 12.17], [12.32, 10.38, 10.21], [9.84, 10.7, 3.78], [10.14, 7.49, 3.47], [5.36, 4.54, 4.11], [1.92, 6.66, 5.39], [1.71, 1.11, 6.09], [5.89, 5.83, 8.3], [10.03, 8.88, 6.22], [5.2, 7.15, 5.5], [11.8, 2.36, 4.03], [10.34, 12.72, 9.86], [9.27, 1.09, 4.66], [1.47, 4.63, 1.3], [5.52, 9.78, 2.3], [2.88, 12.56, 0.91], [7.08, 12.15, 3.52], [7.81, 0.39, 11.37], [5.41, 8.74, 9.76], [6.9, 4.14, 1.34], [7.27, 2.69, 9.59], [3.93, 12.27, 3.77], [2.37, 8.72, 10.04], [12.67, 9.09, 4.82], [5.95, 0.02, 0.83], [2.69, 7.39, 12.81], [4.24, 2.36, 2.14], [7.27, 10.35, 11.72], [6.46, 0.48, 6.24], [10.21, 8.41, 11.77], [12.09, 4.56, 8.9], [2.05, 12.24, 10.8], [1.79, 4.65, 11.12], [4.32, 4.92, 0.3], [7.22, 8.64, 7.53], [7.02, 6.84, 2.85], [10.13, 3.62, 6.49], [12.25, 5.14, 3.43], [0.81, 11.43, 2.97], [6.97, 3.5, 6.55], [9.03, 6.22, 0.73], [12.0, 6.5, 0.59], [1.95, 2.28, 8.96], [9.03, 4.29, 3.6], [0.68, 9.45, 12.62], [0.95, 7.61, 2.56], [9.17, 10.15, 9.35], [0.57, 3.86, 6.17], [3.57, 4.21, 6.9], [12.86, 6.98, 10.67], [5.21, 10.55, 6.12], [8.21, 6.29, 5.95], [6.54, 11.96, 8.89], [11.68, 1.33, 7.5], [12.05, 12.24, 5.19], [11.47, 9.64, 1.69], [8.38, 9.25, 1.46], [3.84, 6.79, 2.71], [10.44, 7.44, 8.74], [8.61, 11.45, 6.55], [2.05, 6.08, 8.51], [11.62, 6.34, 6.15]]}}, "density": {"method": "The volume that VASP's r²SCAN gave after the learned potential's quench.", "known_error": "Against 31 measured amorphous metals it was 3% high on average, and its root-mean-square error in a change was 9%.", "g_per_cm3": 5.99}, "resistivity": {"method": "Calculated by the Kubo–Greenwood formula, in r²SCAN without spin, by our plane-wave PAW DFT code, at 500 eV on a shifted 3×3×3 mesh. The formula's delta function is broadened to a half-width of 0.1 eV at 1/e of its height. The conductivity is averaged over the axes. The structure is VASP's relaxed one, with no thermal motion, so the temperature enters only by the Fermi function. Spin–orbit coupling, localisation beyond the cell, and a real sample's impurities, voids and surfaces are left out.", "known_error": "It narrowly missed our bar on 93 measured amorphous metals with under 40% of Mn, Fe and Co. It was about 10% low on average, and the root-mean-square error of the logarithm was 26% (32% among films), against 53% for one constant. By a split made afterwards, the 71 that are based on transition metals give 21% against 28%, with 83% of clearly different pairs in the right order, where our bar is 85%. All ten that measure over 300 µΩ cm came out at 0.4 to 0.7 of that. Only one of the 93 held nitrogen, and none was a boride or phosphide of an early transition metal.", "cautions": ["Some of these results are doubtful; see the notes after them."], "at_300_k_microohm_cm": 155.0, "at_other_broadenings_microohm_cm": {"0.05 eV": 155.0, "0.2 eV": 149.0, "0.4 eV": 143.0}, "notes_on_the_results": {"cautions": ["In this cell, Bragg reflections are stronger than in most of our glasses, and such partial order can lower the resistivity.", "Among the checked alloys that were calculated at 100 to 200 µΩ cm, one constant did as well as this method (22%), so a small difference from another such alloy may not be real."]}}, "density_of_states": {"method": "Our sums over the same levels, in r²SCAN without spin, by our plane-wave PAW DFT code, each broadened by exp(−x²/s²) with s = 0.15 eV, and counting both spins.", "known_error": "It wasn't checked against measurements. A measured Sommerfeld coefficient is larger than the bare one, by the electrons' coupling to vibrations and spins.", "at_the_fermi_level_per_ev_and_atom": 1.2}, "run_times": ["r²SCAN ground state and Kubo–Greenwood sums in our DFT code (100 atoms): 426 s on 16 vCPUs (AMD EPYC)."]}